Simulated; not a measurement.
{"formula": "Y5Ag3", "space_group": "P4/mmm", "property": "magnetic ground state among collinear orders", "method": {"name": "r²SCAN", "program": "dft", "known_error": "On metals with no moment on V to Ni or in an f shell in our tests, it told rightly whether a magnet has a net moment or is an antiferromagnet in 4 of 7, gave moments to 7 of 18 that have no magnetic order, and made weak magnets' moments several times too large. Its competing phases and elements may have used any of our builds. Put on one zero, their energies agreed within 0.13 meV per atom in nine of ten, but about one magnetic run in fifty ended in another state."}, "notes": ["The moments are spins alone, and a site's is that within a sphere whose radius is about 0.4 of its atom's shortest bond.", "A label such as Y2 counts that element's sites, in the structure's order.", "r²SCAN can give a metal moments that are too large, or that the real one lacks, and can choose the wrong order."], "caution": "Some of these results are doubtful; see the notes after them.", "values": {"magnetic_order": "antiferromagnetic", "kind_of_order_is_decided_in_this_method": false, "net_moment_μB_per_formula_unit": 0.0, "site_moments_μB": {"Y2": [0.26, -0.26], "Y3": [0.28, -0.28]}, "list_of_orders": [{"order": "the ground state's order (spins opposed in none of the Y2–Y3 pairs at 3.62 Å, none of the Y3–Y3 pairs at 3.63 Å, none of the Y2–Y2 pairs at 3.63 Å, all at 7.23 Å and none at 7.26 Å)", "energy_meV_per_magnetic_atom": -3.4}, {"order": "parallel spins", "energy_meV_per_magnetic_atom": 0}, {"order": "spins opposed in none of the Y2–Y3 pairs at 3.62 Å, 1/5 of the Y3–Y3 pairs at 3.63 Å, none of the Y2–Y2 pairs at 3.63 Å, all at 7.23 Å and none at 7.26 Å", "energy_meV_per_magnetic_atom": 1.6}]}, "structure": {"cell": {"a": 3.631, "c": 15.963}, "sites": [["Y", "1a", 0, 0, 0], ["Y", "2g", 0, 0, 0.2265], ["Y", "2h", 0.5, 0.5, 0.3865], ["Ag", "1b", 0, 0, 0.5], ["Ag", "2h", 0.5, 0.5, 0.1156]], "relaxed_in": "r²SCAN", "starting_structure": "a calculated one from the Alexandria database"}, "ground_state": {"method": "r²SCAN", "program": "dft", "energy_above_hull_meV_per_atom": 20}, "notes_on_the_results": {"notes": ["By their coarse meshes of k-points, the list's energies can be several meV off.", "The magnetic order is undecided, since the lowest states are too close to rank with confidence. One of them has a net moment of 2.2 μB per formula unit, and the values are for another. Spins are parallel out to 6.69 Å, and opposed in all of the Y2–Y2 pairs at 7.23 Å and in none at 7.26 Å.", "This is the lowest state found from 19 collinear starts. The list's distances and energies, per magnetic atom, are from rougher runs with fewer k-points, on the structure relaxed from parallel spins. With the full k-points, and relaxed only where that promised a gain, this state lies 4.0 meV per magnetic atom below parallel spins. Relaxing this order promised next to no gain, so its structure is the one to which the parallel start relaxed. The list leaves out further states, from +5.3 up. The atoms that count as magnetic here are 4/5 of the Y."]}}